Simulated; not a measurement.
{"formula": "BaAl4Se7", "space_group": "Pc", "property": "effective masses", "method": {"name": "r²SCAN+rVV10 without spin–orbit coupling or phonons, as the bare bands' conductivity masses, averaged over each edge's carriers at 300 K", "program": "The DFT code and BoltzTraP2 26.3.1", "known_error": "In our tests against HSE06 with spin–orbit coupling, r²SCAN's mean masses were 8% off for the electrons of 12 semiconductors and 13% off for the holes of nine, which were mostly too light."}, "notes": ["A carrier's mass is the harmonic mean over directions.", "The distance to the next band is the least at one k-point, among the states within 0.1 eV of the edge.", "Coordinates of k are in the reciprocal axes of the conventional cell.", "The remaining notes are on the crystal's structure and ground state.", "The gap in r²SCAN+rVV10 is typically 20 to 30% too narrow, by our tests."], "structure": {"cell": {"a": 7.652, "b": 6.523, "c": 14.704, "beta": 121.17}, "sites": [["Ba", "2a", 0, 0.1444, 0], ["Al", "2a", 0.0739, 0.3452, 0.3184], ["Al", "2a", 0.3296, 0.1345, 0.8209], ["Al", "2a", 0.559, 0.338, 0.3051], ["Al", "2a", 0.5652, 0.4882, 0.0445], ["Se", "2a", 0.0025, -0.0003, 0.2673], ["Se", "2a", 0.2393, 0.394, 0.5025], ["Se", "2a", 0.2402, 0.4791, 0.739], ["Se", "2a", 0.4703, 0.0125, 0.2253], ["Se", "2a", 0.5596, 0.1358, 0.0061], ["Se", "2a", 0.7481, 0.4745, 0.7401], ["Se", "2a", 0.7788, 0.3522, 0.4913]], "relaxed_in": "r²SCAN+rVV10", "starting_structure": "a measured one from the Crystallography Open Database"}, "values": {"electron_mass_mₑ": 0.45, "electron_masses_by_direction_mₑ": {"at 3° from the normal to the ab plane": 0.39, "at 3° from a": 0.43, "along b": 0.59}, "electron_density_of_states_mass_mₑ": 0.57, "effective_density_of_conduction_states_at_300_K_per_cm3": 1.1e+19, "conduction_bottom_at": "zone-boundary point k = (0, 0.5, 0)", "distance_to_the_next_conduction_band_eV": 0.09, "hole_mass_mₑ": 2.3, "hole_masses_by_direction_mₑ": {"at 10° from a": 1.6, "along b": 1.9, "at 10° from the normal to the ab plane": 6.3}, "hole_density_of_states_mass_mₑ": 2.4, "effective_density_of_valence_states_at_300_K_per_cm3": 9.1e+19, "valence_top_at": "zone-boundary point k = (0, 0.5, 0)", "distance_to_the_next_valence_band_eV": 0.0}, "ground_state": {"method": "r²SCAN+rVV10", "program": "dft", "energy_above_hull_meV_per_atom": 14, "magnetic_order": "none"}, "run_times": {"this_property": ["r²SCAN+rVV10 single point with band energies, 6 runs (24 atoms, 18 k-points): from 26 s (bands at 33 k-points) to 2.1 min (bands at 320 k-points) on 16 vCPUs (AMD EPYC), summing to 8.1 min.", "BoltzTraP2, band interpolation and Boltzmann transport (24 atoms, 11 bands, 542 irreducible k-points): 18 s on 4 vCPUs (AMD EPYC).", "Together these used 2.2 vCPU-hours."]}}